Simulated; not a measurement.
{"formula": "VWRu", "space_group": "P4/nmm", "property": "optical response and colour of a metal", "method": {"name": "r²SCAN", "program": "dft", "known_error": "In our tests on 21 metals, its reflectance near 633 nm missed the measured one by 4 percentage points in the median, but by 19 to 28 in copper, TiN and AuAl₂, and in an earlier test by 38 in VN."}, "notes": ["The spectrum is that of independent particles, without local fields or spin–orbit coupling. The free electrons' damping isn't calculated, but taken as 0.1 eV. The transitions between bands are smeared by 0.1 eV, and their lifetimes, which would smooth peaks and dips, are left out.", "A reflectance is a flat surface's at normal incidence, and the colour is that of its mirror reflection in daylight. They and ε are means over polarisations. The film is free-standing and has that mean ε, and the sunlight is AM1.5G. The sphere is far smaller than the wavelength, and a value for a range is a mean over photon energy.", "The lowest plasmon is taken as the first energy at which ε₁ rises through zero with an ε₂ under 2, or under 5 if that zero is sharp. The strongest peak of energy loss can lie far higher. Over 8 eV ε₁ often grazes zero, so the plasmon can be many eV wide, and another zero could have counted. Its energy hasn't been tested against measurement."], "values": {"unscreened_plasma_energy_of_free_electrons_eV": 4.68, "least_unscreened_plasma_energy_over_polarisations_eV": 4.09, "polarisation_of_plasmon_and_onset": "across c", "lowest_plasmon_eV": 13.03, "interband_onset_eV": null, "reflectance_percent": {"450 nm": 62, "550 nm": 64, "633 nm": 66, "650 nm": 67}, "permittivity_at_633_nm": {"ε1": -5.8, "ε2": 39}, "interband_ε2": {"0.5 eV": 53, "0.75 eV": 70, "1 eV": 73, "1.25 eV": 60, "1.5 eV": 57, "2 eV": 37, "3 eV": 28, "5 eV": 13}, "plasmonic_quality_−ε1/ε2_at_633_nm": 0.15, "colour_CIELAB": {"L*": 84, "a*": 1, "b*": 1, "C*": 2}, "sunlight_absorbed_by_an_opaque_piece_percent": 33, "daylight_through_a_10_nm_film_percent": 11, "width_of_hyperbolic_range_eV": 0.0, "absorption_of_a_small_sphere_in_water_um2_per_um3": {"400 to 700 nm": 7.9, "700 to 1350 nm": 2.4}, "mean_interband_ε2_from_800_to_2500_nm": 64}, "structure": {"origin_choice": 2, "cell": {"a": 3.042, "c": 9.28}, "sites": [["V", "2c", 0.25, 0.25, 0.2421], ["W", "2c", 0.25, 0.25, 0.5845], ["Ru", "2c", 0.25, 0.25, 0.9005]], "relaxed_in": "r²SCAN", "starting_structure": "a calculated one from the Alexandria database"}, "ground_state": {"method": "r²SCAN", "program": "dft", "energy_above_hull_meV_per_atom": 101, "magnetic_order": "none"}, "notes_on_the_results": {"notes": ["The free electrons' plasma energy is 4.68 eV (4.9 across c and 4.1 along c). The plasmon is given for light polarised across c, where the crystal conducts best. That polarisation's ε₁ first rises through zero at 0.57 eV, but with an ε₂ of 77 that is too damped to count as a plasmon. The lowest zero that is sharp, or has little loss, is the plasmon at 13.03 eV.", "Up to 8 eV, the mean ε₂ of the transitions between bands has a local peak of 79 at 0.9 eV. For light polarised across c, the ε₂ of the transitions between bands is already over 1 at 0.3 eV, the lowest energy that is looked at, so no onset is given. A clear window, in which it stays under 1 just above the plasmon, is looked for only where the plasmon lies under 5 eV.", "At 633 nm, by axis, ε is −11 + 41i across c and 5.0 + 35i along c. Depending on the polarisation, it reflects 69% across c and 60% along c, a contrast of 9 points.", "The absorption of a small sphere of it in water has no strong, clear peak between 0.5 and 5 eV, but rises to 38 μm² per μm³ by 5 eV. The sphere's plasmon needs ε₁ near −3.5 and a small ε₂.", "From 1.73 eV to 2.98 eV, ε₁ is negative for one polarisation and positive for another, and that is the widest of several such stretches. But to count as hyperbolic it has to be larger in size than ε₂ in both, and no such range is 0.05 eV wide. Within that stretch it comes nearest at 2.00 eV, where ε is −10 + 39i across c and 5.1 + 35i along c."]}, "run_times": {"this_property": ["r²SCAN single point with independent-particle optics (6 atoms, 726 k-points, 363-point k-mesh for the optics, 102 bands, k·p interpolation between the k-points): 69 s on 4 vCPUs (Intel Xeon)."]}}